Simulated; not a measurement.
{"formula": "CaMn2Sb2", "space_group": "P-3m1", "property": "magnetic ordering temperature, exchange couplings and magnons", "method": {"name": "r²SCAN linear response, with a classical Monte Carlo", "program": "The DFT code and UppASD 6.0.2"}, "notes": ["These values belong to the calculated collinear order, which may well not be the real one, and another order would have others.", "The spins are turned slightly, with all the electrons free to relax, and the energy is mapped on E = −Σ J e·e over pairs of unit vectors, so a positive J favours parallel spins.", "The model leaves out anisotropy, which can hold a collinear order against a small gain.", "The Curie–Weiss temperature is much rougher than an ordering temperature, and can have the wrong sign where couplings compete.", "A coupling's neighbours are the number of such pairs that an atom of its first site has, on average.", "With the same couplings, quantum spins S would have mean-field and Curie–Weiss temperatures (S + 1)/S times as large as these classical ones.", "The values leave out spin–orbit coupling.", "The remaining notes are on the crystal's structure and ground state.", "A non-collinear magnetic order, of which none was calculated, may be lower.", "Without a U, the gap in r²SCAN+rVV10 of a compound with moments on an open d shell can be several times too narrow.", "With spin–orbit coupling a gap in r²SCAN+rVV10 is usually too narrow, so it needn't be nearer the real one than the gap without.", "r²SCAN+rVV10 can choose the wrong magnetic order, or give one to a crystal that really has none."], "caution": "Some of these results are doubtful; see the notes after them.", "structure": {"cell": {"a": 4.499, "c": 7.406}, "sites": [["Ca", "1a", 0, 0, 0], ["Mn", "2d", "1/3", "2/3", 0.3807], ["Sb", "2d", "1/3", "2/3", 0.7467]], "relaxed_in": "r²SCAN+rVV10", "starting_structure": "a calculated one from the Materials Project"}, "values": {"neel_temperature_K": null, "mean_field_temperature_K": null, "curie_weiss_temperature_K": -1310, "model_keeps_the_order": false, "magnon_bandwidth_meV": null, "mean_spins_with_what_they_induce_μB": {"Mn": 4.72}, "chief_couplings": [{"pair": "Mn–Mn", "distance_Å": 3.14, "neighbours": 3, "spins": "opposed", "J_meV": -62.1}, {"pair": "Mn–Mn", "distance_Å": 4.5, "neighbours": 6, "spins": "parallel", "J_meV": -18.6}, {"pair": "Mn–Mn", "distance_Å": 5.49, "neighbours": 3, "spins": "opposed", "J_meV": -4.0}, {"pair": "Mn–Mn", "distance_Å": 6.21, "neighbours": 3, "spins": "opposed", "J_meV": -1.6}, {"pair": "Mn–Mn", "distance_Å": 7.67, "neighbours": 3, "spins": "opposed", "J_meV": -3.4}]}, "measured": ["The measured magnetic order is antiferromagnetic, with a magnetic cell the same as the crystal's, by neutron diffraction, on a powder, at low temperature (quoted by Sangeetha et al., arXiv:1605.02052, 2016).", "The measured Néel temperature is 85 K, by neutron diffraction, on a powder (quoted by Sangeetha et al., arXiv:1605.02052, 2016).", "A real order can be non-collinear, or repeat over a longer distance than any of the few arrangements that are calculated."], "ground_state": {"method": "r²SCAN+rVV10", "program": "dft", "energy_above_hull_meV_per_atom": 0, "magnetic_order": "antiferromagnetic"}, "notes_on_the_results": {"notes": ["In this calculation it is an insulator, with a gap of 0.43 eV. That is judged on a k-mesh, between whose points so narrow a gap may close.", "All of one atom's couplings add up to: Mn +100 meV. In such a sum each counts as positive where it favours this order. The model fades them out between 7 and 14 Å, and each sum is of the faded ones, though the chief couplings are given whole. In the model, parallel spins lie 219 meV per spin above this order, with the structure held.", "Cooled in UppASD, the model ends in a spiral or canted state, 3.5 meV per spin below this order. That gain is 6.6% of the cooled state's energy. In that state the Mn–Mn pairs at 3.14 Å that are opposed in this order have a mean cosine of −0.61, and the Mn–Mn pairs at 4.50 Å that are parallel in this order have a mean cosine of +0.06.", "In a classical Monte Carlo (UppASD) the cooled state orders at 47 K, against 414 K in mean field. Since that state isn't the collinear order that was calculated, neither of its temperatures is given as a value. Couplings from small turns may not hold so far from the calculated order, so they suggest only that turning some spins would lower it. In one direction the order has next to no stiffness, so the Monte Carlo's figure depends much on the shape of the sample that was simulated, and isn't given as a value.", "The response is on a k-mesh of 243 points, with a smearing of 0.05 eV.", "For Cr, Mn, Fe and Ni, r²SCAN's couplings are usually too strong (judging by Alaei et al., arXiv:2504.15764). Classical spins order too low, which partly hides that in the temperature."]}, "run_times": {"this_property": ["r²SCAN single point (5 atoms, 144 k-points, spin-polarised, light settings): 7 s on 4 vCPUs (AMD EPYC).", "r²SCAN single point with exchange couplings (5 atoms, 243 k-points, spin-polarised): 4.6 min on 4 vCPUs (Intel Xeon).", "UppASD, classical Heisenberg Monte Carlo temperature scan with the model's ground state (2 spins and 161 couplings per cell, supercells of some thousands of spins): 4.3 min on 2 vCPUs (AMD EPYC).", "Together these used 28 vCPU-minutes."]}}